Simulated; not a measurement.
{"formula": "K2AgAuH6", "space_group": "I4/mmm", "property": "spin–orbit splittings at the band edges", "method": {"name": "r²SCAN with spin–orbit coupling", "program": "dft", "known_error": "In our tests on 11 semiconductors with no atom heavier than tellurium, r²SCAN's split-off energies were typically 5% under the measured ones (in Carrier and Wei, arXiv:cond-mat/0403409), while its gaps are usually too narrow, and its spin splittings have had only one test against measurement (Sakano et al., arXiv:1205.3005)."}, "notes": ["The bands, and so the gap, were made self-consistent with spin–orbit coupling, with no atom moved.", "The crystal has an inversion, which with time reversal keeps every level twofold, so no band's spins are split.", "Coordinates of k are in the reciprocal axes of the conventional cell.", "The remaining notes are on the crystal's structure and ground state.", "The gap in r²SCAN is typically 20 to 30% too narrow, by our tests."], "values": {"r²SCAN_gap_without_the_coupling_eV": 1.71, "r²SCAN_gap_with_the_coupling_eV": 1.74, "valence_top_at": "near k = (0.42, 0, 0)", "conduction_bottom_at": "near k = (0.48, 0, 0)", "valence_spin_splitting_meV": 0, "valence_spin_splitting_coefficient_α_eV_Å": 0, "conduction_spin_splitting_meV": 0, "conduction_spin_splitting_coefficient_α_eV_Å": 0}, "structure": {"cell": {"a": 5.699, "c": 8.814}, "sites": [["K", "4d", 0, 0.5, 0.25], ["Ag", "2a", 0, 0, 0], ["Au", "2b", 0, 0, 0.5], ["H", "4e", 0, 0, 0.1944], ["H", "8h", 0.2945, 0.2945, 0]], "relaxed_in": "r²SCAN", "starting_structure": "a calculated one, made by putting other elements into a structure from the Materials Project or the Crystallography Open Database and relaxing it with the learned potential PET-OMat"}, "ground_state": {"method": "r²SCAN", "program": "dft", "energy_above_hull_meV_per_atom": 17, "magnetic_order": "none"}, "notes_on_the_results": {"notes": ["Without the coupling, neither edge is a threefold level that lies clear of the other bands, so no split-off energy is given."]}, "run_times": {"this_property": ["r²SCAN+SOC single point with band energies (10 atoms, 75 k-points, with a search for the band edges over many further k-points): 8 s on 16 vCPUs (AMD EPYC)."]}}